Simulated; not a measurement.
{"formula": "SrRuRh2Ga4", "space_group": "R-3m", "property": "Mössbauer parameters", "of": {"nucleus": "99Ru"}, "method": {"name": "r²SCAN", "program": "dft", "known_error": "In our tests its isomer shifts missed 11 measured ones by 0.06 mm/s on average, of a range of 1.9."}, "notes": ["The parameters are for atoms at rest. Velocities are for the γ ray of 89.4 keV. The coupling is eQVzz, for the excited level's tabulated quadrupole moment Q of +231 mb (Stone, IAEA, INDC(NDS)-0833, 2021).", "The isomer shift is against Ru metal, from the density at the nucleus by a straight line that is fitted to the measured shifts of 11 sites. Four of those are complex ions, which we calculated in salts of our own choice. We haven't compared this nucleus's calculated couplings with measured ones."], "structure": {"cell": {"a": 4.197, "c": 27.903}, "sites": [["Sr", "3a", 0, 0, 0], ["Ru", "3b", 0, 0, 0.5], ["Rh", "6c", 0, 0, 0.2323], ["Ga", "6c", 0, 0, 0.135], ["Ga", "6c", 0, 0, 0.4099]], "relaxed_in": "r²SCAN", "starting_structure": "a calculated one from the Alexandria database"}, "values": {"sites": {"Ru": {"isomer_shift_mm_per_s": -0.66, "quadrupole_coupling_mm_per_s": -0.23, "Vzz_1e21_V_per_m2": -2.92, "asymmetry": 0, "Vzz_axis": "along c (towards a neighbouring Ga)"}}}, "ground_state": {"method": "r²SCAN", "program": "dft", "energy_above_hull_meV_per_atom": 51, "magnetic_order": "none"}, "notes_on_the_results": {"notes": ["By Löwdin's projections, Ru's d orbitals hold 7.60 electrons, and dxy + dx²−y² − (dxz + dyz)/2 − dz² is −0.01, with z along the axis of Vzz. These counts move charge from anions to cations, so they compare only between sites with like neighbours, and to about 0.03 electron. A positive imbalance makes Vzz more positive, but uneven p orbitals, which aren't counted, often outweigh it."]}, "run_times": {"this_property": ["r²SCAN single point with electric field gradients (8 atoms, 3,267 k-points): 11 s on 16 vCPUs (AMD EPYC).", "r²SCAN single point with electric field gradients (8 atoms, 1,350 k-points): 25 s on 4 vCPUs (AMD EPYC).", "r²SCAN single point (8 atoms, 722 k-points): 25 s on 4 vCPUs (AMD EPYC).", "Together these used 6.3 vCPU-minutes."]}}